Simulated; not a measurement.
{"formula": "Fr2LiVS4", "space_group": "Fddd", "property": "electric field gradients and quadrupole couplings", "method": {"name": "r²SCAN+rVV10", "program": "dft", "known_error": "In our tests on 74 crystals, 83 quadrupole couplings of various elements lay typically 10% from the measured ones, and within 25% four times in five, though small ones can be far off."}, "notes": ["The gradients are for atoms at rest. Vzz is the tensor's principal value of largest size. A coupling is the size of eQVzz/h, for the isotope's tabulated quadrupole moment Q (Stone, IAEA, INDC(NDS)-0833, 2021).", "We haven't compared a gradient at Fr with measurement, so the known error doesn't cover it.", "The values leave out spin–orbit coupling.", "The remaining notes are on the crystal's structure and ground state.", "Nearly all the compounds of Fr from which the hull is built are copies of like elements' compounds, so a missing competing phase is likelier than usual.", "The gap in r²SCAN+rVV10 is typically 20 to 30% too narrow, by our tests."], "structure": {"origin_choice": 2, "cell": {"a": 5.849, "b": 13.879, "c": 24.68}, "sites": [["Fr", "16g", 0.125, 0.125, 0.4477], ["Li", "8a", 0.125, 0.125, 0.125], ["V", "8b", 0.125, 0.125, 0.625], ["S", "32h", 0.092, 0.2866, 0.9247]], "relaxed_in": "r²SCAN+rVV10", "starting_structure": "a guess, made by putting other elements into another crystal's structure, with its cell estimated from like compounds, by learned potentials and a fit to DFT's volumes"}, "values": {"sites": {"Fr": {"Vzz_1e21_V_per_m2": 5.02, "asymmetry": 0.61}, "Li": {"Vzz_1e21_V_per_m2": -0.055, "asymmetry": 0.34, "isotope": "7Li", "quadrupole_coupling_size_MHz": 0.053, "highest_NQR_line_MHz": 0.027}, "V": {"Vzz_1e21_V_per_m2": 0.34, "asymmetry": 0.47, "Vzz_axis": "along c", "isotope": "51V", "quadrupole_coupling_size_MHz": 0.421, "highest_NQR_line_MHz": 0.088}, "S": {"Vzz_1e21_V_per_m2": 1.4, "asymmetry": 0.09, "isotope": "33S", "quadrupole_coupling_size_MHz": 2.36, "highest_NQR_line_MHz": 1.18}}}, "ground_state": {"method": "r²SCAN+rVV10", "program": "dft", "energy_above_hull_meV_per_atom": 0, "magnetic_order": "none"}, "notes_on_the_results": {"notes": ["By Löwdin's projections, V's d orbitals hold 3.73 electrons, and dxy + dx²−y² − (dxz + dyz)/2 − dz² is +0.01, with z along the axis of Vzz. These counts move charge from anions to cations, so they compare only between sites with like neighbours, and to about 0.03 electron. A positive imbalance makes Vzz more positive, but uneven p orbitals, which aren't counted, often outweigh it."]}, "run_times": {"this_property": ["r²SCAN+rVV10 single point with electric field gradients (16 atoms, 80 k-points): 28 s on 16 vCPUs (Intel Xeon).", "r²SCAN+rVV10 single point (16 atoms, 80 k-points): 25 s on 16 vCPUs (Intel Xeon).", "Together these used 14 vCPU-minutes."]}}